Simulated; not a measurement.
{"formula": "C28H18N4O4S4", "space_group": "P-1", "property": "relaxed structure and formation energy", "method": {"name": "r²SCAN+rVV10", "program": "dft", "known_error": "On molecular and organic crystals with hydrogen in our tests, none with a Hubbard U, it put 14 formation energies 0.1 eV per atom below their measured enthalpies, and made volumes 5% too small, on average. Its competing phases and elements may have used any of our builds. Put on one zero, their energies agreed within 0.13 meV per atom in nine of ten, but about one magnetic run in fifty ended in another state."}, "notes": ["The hull is built from a list of measured and predicted phases of these elements, in the same method. Most of those were relaxed by a learned potential and then loosely by DFT, which in a few left the potential's cell as it was.", "The formation energy leaves out zero-point energy, which matters with so much hydrogen.", "The cohesive energy is relative to free atoms, and not to free molecules.", "An organic compound can lie far above the hull and still keep, since its bonds change only over high barriers.", "The groups are judged by their atoms' distances, and leave out bonds to metals.", "A label such as C1 counts that element's sites, in the structure's order.", "The formation energy is relative to graphite, H₂ molecules, O₂ molecules, N₂ molecules and orthorhombic S₈.", "Our list of phases has no other structure of this formula, so none was compared."], "caution": "Some of these results are doubtful; see the notes after them.", "structure": {"cell": {"a": 5.255, "b": 8.506, "c": 14.138, "alpha": 80.17, "beta": 86.37, "gamma": 84.47}, "sites": [["C", "2i", 0.0192, 0.0069, 0.0504], ["C", "2i", 0.0691, 0.9062, 0.4123], ["C", "2i", 0.084, 0.0358, 0.2423], ["C", "2i", 0.096, 0.4769, 0.6572], ["C", "2i", 0.1133, 0.047, 0.7804], ["C", "2i", 0.1018, 0.0565, 0.3467], ["C", "2i", 0.1445, 0.0612, 0.8749], ["C", "2i", 0.2195, 0.0869, 0.0753], ["C", "2i", 0.2516, 0.102, 0.1699], ["C", "2i", 0.2547, 0.5334, 0.7941], ["C", "2i", 0.3375, 0.119, 0.3669], ["C", "2i", 0.3716, 0.4284, 0.629], ["C", "2i", 0.4473, 0.4189, 0.7883], ["C", "2i", 0.4705, 0.4964, 0.9545], ["H", "2i", -0.003, 0.3727, 0.6904], ["H", "2i", -0.0036, 0.5403, 0.5948], ["H", "2i", 0.0575, 0.8573, 0.6356], ["H", "2i", 0.2458, 0.1, 0.7248], ["H", "2i", 0.3009, 0.126, 0.8896], ["H", "2i", 0.3537, 0.1414, 0.0209], ["H", "2i", 0.3817, 0.3469, 0.577], ["H", "2i", 0.4071, 0.167, 0.1859], ["H", "2i", 0.4705, 0.5348, 0.5999], ["O", "2i", 0.0847, 0.587, 0.7248], ["O", "2i", 0.5034, 0.3425, 0.7115], ["N", "2i", 0.0373, 0.7873, 0.4626], ["N", "2i", 0.4771, 0.8315, 0.6161], ["S", "2i", 0.215, 0.6181, 0.899], ["S", "2i", 0.356, 0.6362, 0.1138]], "relaxed_in": "r²SCAN+rVV10", "before_relaxation": {"source": "a measured one from the Crystallography Open Database", "space_group": "P-1", "cell": {"a": 5.434, "b": 8.718, "c": 14.358, "alpha": 79.53, "beta": 88.09, "gamma": 84.89}, "sites": [["C", "2i", 0.0195, 0.0058, 0.0502], ["C", "2i", 0.0661, 0.9044, 0.4097], ["C", "2i", 0.0865, 0.0304, 0.2401], ["C", "2i", 0.0964, 0.4876, 0.6595], ["C", "2i", 0.1027, 0.05, 0.7841], ["C", "2i", 0.108, 0.0494, 0.3435], ["C", "2i", 0.1351, 0.0618, 0.8774], ["C", "2i", 0.2105, 0.0846, 0.0767], ["C", "2i", 0.2441, 0.0966, 0.1701], ["C", "2i", 0.2561, 0.5367, 0.7962], ["C", "2i", 0.3449, 0.1031, 0.3645], ["C", "2i", 0.3596, 0.4419, 0.6337], ["C", "2i", 0.4366, 0.4262, 0.7919], ["C", "2i", 0.469, 0.4969, 0.9562], ["H", "2i", 0.003, 0.388, 0.69], ["H", "2i", 0.01, 0.543, 0.605], ["H", "2i", 0.01, 0.876, 0.643], ["H", "2i", 0.213, 0.091, 0.736], ["H", "2i", 0.268, 0.113, 0.891], ["H", "2i", 0.32, 0.128, 0.031], ["H", "2i", 0.367, 0.379, 0.588], ["H", "2i", 0.37, 0.151, 0.185], ["H", "2i", 0.462, 0.537, 0.608], ["O", "2i", 0.0883, 0.5928, 0.7267], ["O", "2i", 0.4897, 0.3534, 0.7157], ["N", "2i", 0.0292, 0.7927, 0.46], ["N", "2i", 0.473, 0.8557, 0.619], ["S", "2i", 0.2207, 0.6175, 0.8992], ["S", "2i", 0.369, 0.632, 0.111]]}}, "values": {"formation_energy_eV_per_atom": 0.042, "energy_above_hull_meV_per_atom": 369, "cohesive_energy_eV_per_atom": 5.14, "band_gap_eV": 1.17, "gap_is_direct": false, "least_direct_gap_eV": 1.32, "density_g_per_cm3": 1.62, "volume_Å3_per_atom": 10.67, "magnetic_order": "none", "covalent_groups_of_non_metals_per_formula_unit": {"C18H10N4": 1, "C10H8O4S4": 1}, "dimensions_of_bonding": 0, "is_polar": false, "nearest_neighbours_Å": {"C–H": 1.08, "C–N": 1.15, "C–C": 1.34, "C–O": 1.36, "C–S": 1.75}, "neighbours": {"C1 and C3": "3 C at 1.39 to 1.53 Å", "C2 and C11": "1 N at 1.15 Å and 1 C at 1.46 Å (N–C–C 178 to 179°)", "C4 and C12": "2 H at 1.09 Å (110 to 111° apart), 1 O at 1.44 Å and 1 C at 1.51 Å (O–C–C 110 to 111°)", "C5, C7, C8 and C9": "1 H at 1.08 to 1.09 Å and 2 C at 1.38 to 1.40 Å (C–C–C 120 to 121°)", "C6": "1 H at 1.10 Å and 3 C (2 at 1.46 and 1 at 1.53 Å)", "C10 and C13": "1 C at 1.34 Å, 1 O at 1.36 Å (C–C–O 125°) and 1 S at 1.75 Å", "C14": "1 C at 1.36 Å and 2 S at 1.75 and 1.76 Å", "H1, H2, H3, H4, H5, H6, H7, H8 and H9": "1 C at 1.08 to 1.10 Å", "O1 and O2": "2 C at 1.36 to 1.44 Å (110° apart)", "N1 and N2": "1 C at 1.15 Å", "S1 and S2": "2 C at 1.75 to 1.76 Å (94° apart)"}, "lowest_mixture_of_other_formulas": [{"formula": "C", "share_of_atoms": 0.466}, {"formula": "(NH4)2CO3·H2O", "space_group": "Pnma", "share_of_atoms": 0.293, "formation_energy_eV_per_atom": -0.855, "structure_is_from": "OQMD"}, {"formula": "(NH4)2S5", "space_group": "P2_1/c", "share_of_atoms": 0.194, "formation_energy_eV_per_atom": -0.3, "structure_is_from": "the Materials Project"}, {"formula": "(NH4)2S", "space_group": "Fm-3m", "share_of_atoms": 0.047, "formation_energy_eV_per_atom": -0.377, "structure_is_from": "OQMD"}], "energy_above_that_mixture_meV_per_atom": 369}, "measured": ["Measured at 295 K: a = 5.434 Å, b = 8.718 Å, c = 14.358 Å, α = 79.53°, β = 88.09° and γ = 84.89° (Nishimura et al., Journal of Materials Chemistry, 2002; COD 7204290). The relaxed volume is 7.1% smaller. In the measured cell, the relaxed fractional coordinates put every atom but H within 0.23 Å of its measured place, and every H within 0.35 Å. A measured place of H is often rough, above all where it was found with X-rays, which hardly see H and put it too near the atom that it is bonded to. One C atom's nearest C in the measured crystal lies at 1.32 Å, and in the relaxed one those two lie 1.36 Å apart. One C atom's nearest N in the measured crystal lies at 1.13 Å, and in the relaxed one those two lie 1.15 Å apart. Either the calculation or the measurement may be at fault, since published coordinates are often much less sure than the cell."], "notes_on_the_results": {"notes": ["DFT reaches this structure both by itself and after a learned potential has taken the relaxation's first steps. No distortion of lower symmetry was looked for, except any that an order of spins or orbitals brings, so the crystal may be unstable against one.", "Its volume ends 7% smaller than in the measured structure from which it began. The calculation leaves out thermal and zero-point expansion.", "The strongest bonds, judged by their lengths, form separate C₁₈H₁₀N₄ and C₁₀H₈O₄S₄ groups, and the shortest contact between those is H–N at 2.20 Å. That joins two of one kind of part, and not parts of different kinds. Between atoms other than H it is C–O at 3.11 Å.", "No moments survive from a start with parallel spins.", "The band gap is indirect, from the zone-boundary point k = (0, 0.5, 0.5) to the zone-boundary point k = (0.5, 0, 0.5). The least direct gap lies at the zone-boundary point k = (0.5, 0, 0.5). Here k is in the reciprocal axes of the conventional cell.", "In our tests on crystals of molecules, so narrow a gap in r²SCAN+rVV10 was typically 25 to 40% narrower than HSE06's, which may itself be too narrow."]}, "run_times": {"relaxation_and_ground_state": ["The learned potential PET-MAD, first guess at the structure, which DFT may not use (58 atoms): 36 s on 4 vCPUs (AMD EPYC).", "r²SCAN+rVV10 single point, 2 runs (58 atoms, spin-polarised): 15 s (18 k-points) and 16 s (16 k-points) on 16 vCPUs (AMD EPYC).", "r²SCAN+rVV10 relaxation, 3 runs (58 atoms): from 24 s (12 k-points, 11 steps) to 35 s (16 k-points, 13 steps) on 16 vCPUs, summing to 91 s.", "r²SCAN+rVV10 single point with band energies, 2 runs (58 atoms, 20 k-points): 22 s (bands at 52 k-points) and 26 s (bands at 71 k-points) on 16 vCPUs (AMD EPYC).", "Together these used 48 vCPU-minutes."]}}